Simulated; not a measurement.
{"formula": "Sr3Hf2TiO9", "space_group": "P-3m1", "property": "relaxed structure and formation energy", "method": {"name": "r²SCAN", "program": "dft", "known_error": "On oxides and halides in our tests, it missed measured formation enthalpies by 0.07 eV per atom and volumes by 1% on average. Its competing phases and elements may have used any of our builds. Put on one zero, their energies agreed within 0.13 meV per atom in nine of ten, but about one magnetic run in fifty ended in another state."}, "notes": ["A learned potential took the relaxation's first steps, and DFT finished it. No distortion of lower symmetry was looked for, except any that an order of spins or orbitals brings, so the crystal may be unstable against one.", "The values with spin–orbit coupling rest on a further run, with no atom moved. All the others leave it out.", "The hull is built from a list of measured and predicted phases of these elements, in the same method. Most of those were relaxed by a learned potential and then loosely by DFT, which in a few left the potential's cell as it was.", "In our tests the cohesive energies of 22 transition metals missed by 0.4 eV per atom on average, and a compound carries its elements' errors in proportion.", "A label such as Sr1 counts that element's sites, in the structure's order.", "The formation energy is relative to fcc Sr (ferromagnetic in r²SCAN, unlike the real metal; the moments lower that metal by about 8 meV per Sr atom), hcp Hf, ω-Ti (lower in r²SCAN than its usual form) and O₂ molecules.", "Our list of phases has no other structure of this formula, so none was compared.", "In a wide-gap oxide of Ti, V, Nb, Ta, Mo or W, the gap in r²SCAN is typically 0 to 15% below the measured edge of absorption, by our tests."], "values": {"formation_energy_eV_per_atom": -3.554, "energy_above_hull_meV_per_atom": 31, "cohesive_energy_eV_per_atom": 6.78, "band_gap_eV": 3.22, "gap_is_direct": false, "least_direct_gap_eV": 3.41, "density_g_per_cm3": 6.78, "volume_Å3_per_atom": 13.25, "magnetic_order": "none", "formation_energy_with_spin_orbit_eV_per_atom": -3.553, "band_gap_with_spin_orbit_eV": 3.19, "least_direct_gap_with_spin_orbit_eV": 3.4, "dimensions_of_bonding": 3, "is_polar": false, "nearest_neighbours_Å": {"Ti–O": 1.96, "Hf–O": 2.05, "Sr–O": 2.83}, "neighbours": {"Sr1": "12 O (6 at 2.86 and 6 at 2.87 Å) [SrO₁₂ cuboctahedron]", "Sr2": "12 O (3 at 2.83, 6 at 2.86 and 3 at 2.89 Å) [SrO₁₂ cuboctahedron]", "Hf": "6 O (3 at 2.05 and 3 at 2.06 Å) [HfO₆ octahedron]", "Ti": "6 O at 1.96 Å [TiO₆ octahedron]", "O1": "2 Hf at 2.05 Å (180° apart) and 4 Sr (2 at 2.86 and 2 at 2.89 Å)", "O2": "1 Ti at 1.96 Å, 1 Hf at 2.06 Å (Ti–O–Hf 180°) and 4 Sr (1 at 2.83, 2 at 2.86 and 1 at 2.87 Å)"}, "shortest_distances_of_other_pairs_Å": {"Sr–Hf": 3.44, "Sr–Ti": 3.49}, "lowest_mixture_of_other_formulas": [{"formula": "SrHfO3", "space_group": "Pnma", "share_of_atoms": 0.667, "formation_energy_eV_per_atom": -3.652, "structure_is_from": "the Materials Project"}, {"formula": "SrTiO3", "space_group": "I4/mcm", "share_of_atoms": 0.333, "formation_energy_eV_per_atom": -3.454, "structure_is_from": "the Materials Project"}], "energy_above_that_mixture_meV_per_atom": 31}, "structure": {"cell": {"a": 5.72, "c": 7.015}, "sites": [["Sr", "1a", 0, 0, 0], ["Sr", "2d", "1/3", "2/3", 0.3375], ["Hf", "2d", "1/3", "2/3", 0.8277], ["Ti", "1b", 0, 0, 0.5], ["O", "3e", 0.5, 0, 0], ["O", "6i", 0.162, 0.838, 0.66]], "relaxed_in": "r²SCAN", "before_relaxation": {"source": "a calculated one from the Alexandria database", "space_group": "P-3m1", "cell": {"a": 5.759, "c": 7.063}, "sites": [["Sr", "1a", 0, 0, 0], ["Sr", "2d", "1/3", "2/3", 0.3382], ["Hf", "2d", "1/3", "2/3", 0.8284], ["Ti", "1b", 0, 0, 0.5], ["O", "3e", 0.5, 0, 0], ["O", "6i", 0.1625, 0.8375, 0.6606]]}}, "notes_on_the_results": {"notes": ["Through its 12 O, Sr1 shares faces with 6 Sr, 6 Hf and 2 Ti, and corners with 12 Sr. Through its 12 O, Sr2 shares faces with 6 Sr, 5 Hf and 3 Ti, and corners with 12 Sr. Through its 6 O, Hf shares faces with 8 Sr, and corners with 3 Hf (Hf–O–Hf 180°) and 3 Ti. Through its 6 O, Ti shares faces with 8 Sr, and corners with 6 Hf.", "No moments survive from a start with parallel spins.", "The band gap is indirect, from A to Γ. The least direct gap lies at a point near k = (0, 0.07, 0.17). Here k is in the reciprocal axes of the conventional cell."]}, "run_times": {"relaxation_and_ground_state": ["The learned potential PET-MAD, first guess at the structure, which DFT may not use (15 atoms): 13 s on 4 vCPUs (AMD EPYC).", "r²SCAN single point, 3 runs (15 atoms): from 7 s (36 k-points) to 18 s (243 k-points) on 4 vCPUs (AMD EPYC), summing to 41 s.", "r²SCAN relaxation (15 atoms, 4×4×4 k-mesh, 4 steps): 13 s on 4 vCPUs (AMD EPYC).", "r²SCAN single point with band energies, 4 runs (15 atoms, 4×4×4 k-mesh): from 9 s (bands at 6 k-points) to 14 s (bands at 39 k-points) on 4 vCPUs (AMD EPYC), summing to 46 s.", "r²SCAN+SOC single point with band energies (15 atoms, 36 k-points, bands at 9 k-points): 9 s on 16 vCPUs (AMD EPYC).", "Together these used 9.9 vCPU-minutes."]}}